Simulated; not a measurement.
{"formula": "Hf2RhIr", "space_group": "Cmcm", "property": "plasma frequency and Fermi velocity", "method": {"name": "r²SCAN", "program": "The DFT code and BoltzTraP2 26.3.1", "known_error": "In our tests on 28 metals, its plasma frequencies missed the measured ones by 13% in the median and were mostly too high, most of all in the magnets Fe and FeSn, at 1.7 and 2.6 times the measured."}, "notes": ["BoltzTraP2 interpolated the bands from 265 irreducible k-points. The sums over the Fermi surface are at 300 K, without spin–orbit coupling. The plasma frequency is Drude's, unscreened. All electrons are taken to have one mean free path λ, which isn't calculated. Correlations that make electrons heavier are left out."], "values": {"plasma_frequency_eV": 3.61, "rms_fermi_velocity_1e5_m_per_s": 5.34, "resistivity_times_mean_free_path_1e-16_ohm_m2": 21.2, "lowest_plasma_frequency_eV": 1.81, "highest_plasma_frequency_eV": 5.13, "resistivity_times_mean_free_path_along_best_axis_1e-16_ohm_m2": 11.1, "resistivity_times_mean_free_path_along_worst_axis_1e-16_ohm_m2": 68.5}, "structure": {"cell": {"a": 3.308, "b": 19.48, "c": 4.384}, "sites": [["Hf", "4c", 0, 0.0608, 0.25], ["Hf", "4c", 0, 0.8061, 0.25], ["Rh", "4c", 0, 0.6685, 0.25], ["Ir", "4c", 0, 0.4423, 0.25]], "relaxed_in": "r²SCAN", "starting_structure": "a calculated one from the Open Quantum Materials Database"}, "ground_state": {"method": "r²SCAN", "program": "dft", "energy_above_hull_meV_per_atom": 43, "magnetic_order": "none"}, "notes_on_the_results": {"notes": ["The plasma frequency is 5.13 eV along a, 3.08 along c and 1.81 along b, with a root mean square of 3.61. On their own k-mesh, these sums have 0.31 states per eV and atom at the Fermi level.", "The resistivity times λ is 11.1 × 10⁻¹⁶ Ω m² along a, 27.4 along c and 68.5 along b, with a harmonic mean of 21.2.", "The remaining notes are on the crystal's structure and ground state.", "The crystal lies 43 meV per atom above another structure of this formula, one from OQMD in space group Cmcm too but with its atoms arranged differently."]}, "run_times": {"this_property": ["r²SCAN single point with band energies (8 atoms, 384 k-points, bands at 108 k-points): 33 s on 4 vCPUs (Intel Xeon).", "r²SCAN single point with band energies, 2 runs (8 atoms, 384 k-points): 23 s (bands at 320 k-points) and 30 s (bands at 265 k-points) on 16 vCPUs (Intel Xeon).", "BoltzTraP2, band interpolation and Boltzmann transport, 2 runs (8 atoms, 5 bands): 3 s (108 irreducible k-points) and 4 s (265 irreducible k-points) on 4 vCPUs (AMD EPYC).", "Together these used 17 vCPU-minutes."]}}